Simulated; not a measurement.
{"formula": "Ca2ZrTiSi2O10", "space_group": "P-1", "property": "point defect", "of": {"defect": "interstitial H"}, "method": {"name": "r²SCAN supercell at one k-point, searched from several starting structures in PBEsol, corrected for its size, and set against HSE06's band edges", "program": "VASP 6.6.1, with our DFT code for the band edges and the permittivity, and pydefect 0.10.1 for the correction"}, "notes": ["Charges from +1 to −1 were calculated, in a supercell of 80 atoms whose images lie 10.2 Å apart. There, at one mean-value k-point, away from Γ, VASP relaxed eleven defect structures with PBEsol, and then, with r²SCAN, the best at each charge that the defect held. A relaxation stops, often at its first step in the second functional, once it is predicted to gain under 4 meV more in the first or 8 meV in the second, and that gain is counted. One that runs out of steps may have up to 50 meV left. The size correction (after Kumagai and Oba) uses a static permittivity of 12 to 28 by axis.", "Only its likeliest places were calculated, so a lower one may have been missed. Only the nearest neighbours are listed, so longer bonds may be left out. In such a compound of Ti, HSE06's gap may be too wide as well as too narrow, and the levels' depths err with it. The edges' error also passes into the formation energies of charged states, and of those with a shallow or localised carrier.", "The remaining notes are on the crystal's structure and ground state.", "In a wide-gap oxide of Ti, V, Nb, Ta, Mo or W, the gap in r²SCAN is typically 0 to 15% below the measured edge of absorption, by our tests."], "structure": {"cell": {"a": 5.415, "b": 5.583, "c": 7.252, "alpha": 104.26, "beta": 102.65, "gamma": 106.41}, "sites": [["Ca", "2i", 0.3373, 0.6684, 0.7041], ["Zr", "1a", 0, 0, 0], ["Ti", "1b", 0, 0, 0.5], ["Si", "2i", 0.323, 0.6858, 0.2556], ["O", "2i", 0.0876, 0.9294, 0.7379], ["O", "2i", 0.0943, 0.6815, 0.3733], ["O", "2i", 0.2724, 0.3915, 0.1113], ["O", "2i", 0.323, 0.8888, 0.1289], ["O", "2i", 0.3894, 0.2396, 0.5691]], "relaxed_in": "r²SCAN", "starting_structure": "a calculated one from the Materials Project"}, "values": {"host_band_gap_eV": 5.01, "stable_charges": [1, 0], "further_charges_may_be_stable": true, "transition_levels": [{"charges": "+1/0", "above_valence_band_eV": 3.78, "below_conduction_band_eV": 1.24, "kind": "electron localised at the defect"}], "formation_energy_with_fermi_level_at_valence_band_top_eV": {"+1": -2.6, "0": 1.18, "-1": 6.7}, "formation_energy_with_fermi_level_in_mid_gap_eV": -0.09, "growth_for_these_energies": {"favours_the_defect": "most", "chemical_potentials_from_elements_at_0_K_eV": {"H": -0.71}, "in_equilibrium_with": ["H₂ gas at 1000 K and 1 bar"]}, "unpaired_electrons": {"+1": 0, "0": 1}, "capture_of_a_carrier": {"charge_before": 0, "captures": "hole", "zero_phonon_line_eV": 3.78, "relaxation_energy_eV": 1.03, "mean_phonon_energy_meV": 83, "huang_rhys_factor": 12.3, "classical_barrier_to_nonradiative_capture_eV": 1.85, "emission_peak_if_radiative_eV": 2.75, "emission_width_at_300_K_eV": 0.72}}, "ground_state": {"method": "r²SCAN", "program": "our DFT code", "energy_above_hull_meV_per_atom": 10, "magnetic_order": "none"}, "notes_on_the_results": {"notes": ["Aligned by the mean electrostatic potential, HSE06's valence-band top lies 0.74 eV below r²SCAN's, and its conduction-band bottom 0.62 eV above r²SCAN's, whose gap is 3.64 eV with the supercell's settings. Unless it is said below, a deep level stays put while those edges move, so its depth changes by that edge's shift.", "At the level (+1/0) the electron is localised on a single Ti (one with 6 O neighbours). Its energy is taken from the orbital that it fills, in the distorted cell with that orbital empty, since r²SCAN would spread it out, and moves with the conduction-band bottom from r²SCAN to HSE06. It isn't known whether the defect can turn negative, since no starting structure put a second electron into the first one's distortion.", "At a charge of +1, it has 1 O at 1.00 Å. At a charge of 0 the defect has the localised electron. 90% of its orbital is on one Ti. The Ti's 6 bonds to O, of 1.77 to 2.07 Å, lengthen by between 0.01 and 0.13 Å.", "At a charge of −1 it or the atoms near it can rearrange, but the best such structure that was found misses being stable by 0.51 eV where it comes nearest: it has 1 Ti at 1.71 Å and 1 Ca at 2.20 Å.", "At a charge of 0 the defect can capture a hole from the valence-band top, which frees 3.78 eV. The atoms then move, by 2.1 amu^½ Å in mass-weighted distance, and give 1.03 eV to phonons, so the emission peaks at 2.75 eV. Of that relaxation, 0.39 eV is the correction for the cell's size, mostly for the ions' polarisation beyond it. The motion and its forces are only those within the cell. By the forces that set off that motion, the phonons' mean energy is 83 meV, and so the Huang–Rhys factor is 12. That makes the band 0.69 eV wide at half its height in the cold, and 0.72 eV at 300 K. The two states' parabolas cross 1.8 eV up, which is the classical barrier to capture without light. Any error in HSE06's gap passes into these energies. Stiff modes rule the phonons' mean energy, so the Huang–Rhys factor is a lower bound. The hole is taken from its band's edge, though by this method it first traps itself in this crystal, by 1.06 eV, which would lower the zero-phonon line by as much. In our tests in GaN, this method's emission peaks were 0.15 to 0.9 eV too low.", "By this method an electron also traps itself in the perfect crystal, by 0.89 eV, so no more than the rest of its depth binds it to the defect.", "H₂ is taken as no richer than at 1000 K and 1 bar, and all else is at 0 K. Steam and hydrogen's other gaseous compounds are counted only as solids at 0 K, so in a crystal that hydrogen reduces easily the true formation energy is higher. With the Fermi level less than 2.60 eV above the valence-band top its energy is below zero, so it would form until it had pushed the Fermi level back."], "on_the_method": {"known_error": "This sort of defect wasn't checked systematically, but donors' levels deeper than 0.1 eV were 0.4 eV from measured ones on average, and anion vacancies' 0.6 eV; formation energies were 0.5 eV off for Schottky and Frenkel pairs, nearly all in halides, and a like calculation of neutral oxygen vacancies was 0.8 eV off."}}, "run_times": {"this_property": ["Our DFT code, r²SCAN single point (16 atoms, 60 k-points): 15 s on 4 vCPUs (Intel Xeon).", "Our DFT code, HSE06 single point with band energies (16 atoms, 36 k-points, bands at 2 k-points): 55 s on 16 vCPUs (AMD EPYC).", "Our DFT code, r²SCAN single point with band energies (16 atoms, 120 k-points, bands at 4 k-points): 9 s on 16 vCPUs (AMD EPYC).", "Our DFT code, r²SCAN DFPT Γ-point phonons, permittivity and Born charges with their ground state (16 atoms, 60 k-points, further k-points of its own for the field's response): 39 s on 16 vCPUs (AMD EPYC).", "pydefect, finite-size charge corrections, 15 runs: 2 s each on 4 vCPUs (Intel Xeon), summing to 30 s.", "Its runs, timed or not, include those on the perfect crystal, and any on an element, but not those behind its hull of competing phases."]}}